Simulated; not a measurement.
{"formula": "Gd7RuI12", "space_group": "R-3", "property": "magnetic ground state among collinear orders", "method": {"name": "r²SCAN+rVV10", "program": "dft", "known_error": "On compounds whose moments are Gd's in our tests, it told rightly whether a magnet has a net moment or is an antiferromagnet in 74 of 88, and gave a net moment to 14 of the 68 antiferromagnets. Its competing phases and elements may have used any of our builds. Put on one zero, their energies agreed within 0.13 meV per atom in nine of ten, but about one magnetic run in fifty ended in another state."}, "notes": ["The moments are spins alone, and a site's is that within a sphere whose radius is about 0.4 of its atom's shortest bond. That holds only a third to three quarters of a 4d or 5d ion's spin.", "A label such as Gd1 counts that element's sites, in the structure's order.", "The values with spin–orbit coupling rest on a further run, with no atom moved and the spins started along c. All the others leave it out.", "The ground state's band edges weren't searched for again with spin–orbit coupling, so its gap with that may be too wide. The ground state's two gaps alone don't show whether spin–orbit coupling has inverted the bands.", "Without a U, the gap in r²SCAN+rVV10 of a compound with moments on an open d shell can be several times too narrow.", "With spin–orbit coupling a gap in r²SCAN+rVV10 is usually too narrow, unless the bands are inverted, so it needn't be nearer the real one than the gap without.", "The magnetic orders were compared without spin–orbit coupling, which is strong on Ru, and can change which is lowest."], "caution": "Some of these results are doubtful; see the notes after them.", "structure": {"cell": {"a": 15.578, "c": 10.533}, "sites": [["Gd", "3a", 0, 0, 0], ["Gd", "18f", 0.0441, 0.1574, 0.3491], ["Ru", "3b", 0, 0, 0.5], ["I", "18f", 0.0208, 0.5876, 0.1628], ["I", "18f", 0.0532, 0.1888, 0.8426]], "relaxed_in": "r²SCAN+rVV10", "starting_structure": "a calculated one from the Open Quantum Materials Database"}, "values": {"magnetic_order": "antiferromagnetic", "kind_of_order_is_decided_in_this_method": true, "net_moment_μB_per_formula_unit": 0.0, "site_moments_μB": {"Gd1": [7.23, -7.23], "Gd2": [7.09, -7.09], "Ru": [0.42, -0.42]}, "with_spin_orbit": {"sizes_of_spin_moments_μB": {"Gd": {"from": 7.07, "to": 7.2}, "Ru": 0.43}}, "without_it_on_the_same_k_points": {"sizes_of_spin_moments_μB": {"Gd": {"from": 7.09, "to": 7.23}, "Ru": 0.42}}, "list_of_orders": [{"order": "the ground state's order (spins opposed in none of the Gd2–Gd2 pairs at 3.79 Å, none of the Gd1–Gd2 pairs at 4.28 Å, 2/3 of the Gd2–Gd2 pairs at 4.88 Å and all of the Gd2–Ru pairs at 2.71 Å)", "energy_meV_per_magnetic_atom": -2.2}, {"order": "Gd opposed to Ru (spins opposed in none of the Gd2–Gd2 pairs at 3.79 Å, none of the Gd1–Gd2 pairs at 4.28 Å, none of the Gd2–Gd2 pairs at 4.88 Å and all of the Gd2–Ru pairs at 2.71 Å)", "energy_meV_per_magnetic_atom": 0}, {"order": "spins opposed in none of the Gd2–Gd2 pairs at 3.79 Å, all of the Gd1–Gd2 pairs at 4.28 Å, 2/3 of the Gd2–Gd2 pairs at 4.88 Å and all of the Gd2–Ru pairs at 2.71 Å", "energy_meV_per_magnetic_atom": 12.0}]}, "ground_state": {"method": "r²SCAN+rVV10", "program": "dft", "energy_above_hull_meV_per_atom": 0}, "notes_on_the_results": {"notes": ["By their coarse meshes of k-points, the list's energies can be several meV off.", "Spins are parallel out to 4.28 Å, and opposed in 2/3 of the Gd2–Gd2 pairs at 4.88 Å and in none at 5.41 Å.", "This is the lowest state found from 28 collinear starts. The list's distances and energies, per Gd, are from rougher runs with fewer k-points, on the structure relaxed from parallel spins. With the two compared states relaxed and with the full k-points, this state lies 2.3 meV per Gd below the state that parallel spins led to. Some spins of a parallel start turned over by themselves, so there is no relaxed parallel state to compare with. The list leaves out further states, from +13.3 up."]}}